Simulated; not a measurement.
{"formula": "BiNiO4", "space_group": "I4_1md", "property": "band gap and magnetic moments under pressure", "method": {"name": "r²SCAN+U (U = 2.4 eV on Ni), from cells of slightly less and more volume with the shape and atoms relaxed, at 0 K", "program": "dft", "known_error": "In our tests of r²SCAN on nine mostly stiff crystals without moments, the gap's dE/d ln V was on average 1.0 eV from the measured one and its dE/dP 7 meV per GPa, though a soft crystal's error per GPa can be many times that, and those tests say nothing of a magnet's slopes."}, "notes": ["The slopes leave out spin–orbit coupling, which can change them.", "The remaining notes are on the crystal's structure and ground state.", "In our tests on oxides, the gap in r²SCAN with a U missed measured ones by 0.5 eV on average, and was about as often too wide as too narrow.", "r²SCAN+U can choose the wrong magnetic order, or give one to a crystal that really has none."], "values": {"gap_slope_with_pressure_meV_per_GPa": -22.2, "gap_slope_with_log_volume_eV": 3.07, "least_direct_gap_slope_with_log_volume_eV": 3.07, "log_moment_slope_with_log_volume": 0.75, "hydrostatic_bulk_modulus_GPa": 138}, "structure": {"cell": {"a": 6.758, "c": 6.168}, "sites": [["Bi", "4a", 0, 0, 0], ["Ni", "4a", 0, 0, 0.4934], ["O", "8b", 0, 0.3098, 0.5158], ["O", "8b", 0, 0.3132, 0.9797]], "relaxed_in": "r²SCAN+U (U = 2.4 eV on Ni)", "starting_structure": "a calculated one from the Alexandria database"}, "ground_state": {"method": "r²SCAN+U", "program": "dft", "energy_above_hull_meV_per_atom": 97, "band_gap_eV": 0.3, "band_gap_with_spin_orbit_eV": 0.33, "magnetic_order": "ferromagnetic"}, "notes_on_the_results": {"notes": ["With 1% less and more volume (steps of 0.01 in ln V), and the shape and atoms relaxed, in the same magnetic order, the pressure changes by +1.42 and −1.34 GPa, which is a bulk modulus of 138 GPa. Each 1% of volume changes a by 0.46% and c by 0.08%.", "The r²SCAN+U gap changes by −29 meV when squeezed and by +32 meV when stretched, so dE/d ln V is 3.07 eV and dE/dP is −22.2 meV per GPa.", "The gap stays direct, so the least direct gap has nearly the same slope.", "The integral of the spin density's size, which is 0.26 μB per atom, changes by −0.75% when squeezed and by +0.75% when stretched, so d ln m/d ln V is 0.75. The net moment doesn't change."]}, "run_times": {"this_property": ["r²SCAN+U relaxation in a fixed cell, 5 runs (12 atoms, 256 k-points, spin-polarised): from 13 s (1 step) to 21 s (4 steps) on 16 vCPUs (AMD EPYC), summing to 83 s.", "r²SCAN+U single point with band energies, 3 runs (12 atoms, 256 k-points, bands at 84 k-points, spin-polarised): 16 to 17 s each on 16 vCPUs (AMD EPYC), summing to 49 s.", "Together these used 35 vCPU-minutes."]}}